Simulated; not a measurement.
{"formula": "Ba4Rh2AgZn", "space_group": "P-6m2", "property": "Bader charges", "method": {"name": "r²SCAN+rVV10, with Bader's analysis of the density", "program": "our DFT code", "known_error": "In our tests on over 100 crystals, our DFT code's and VASP's mean charges of an element differed by 0.01 e in the median, and by about 0.3 e at most, in perchlorates, where our DFT code's match a calculation with all the electrons."}, "notes": ["Sites are numbered by element in the order of the structure's list, and are given only where an element's atoms differ by 0.05 e or more.", "A Bader charge is not an oxidation state: in a salt it's usually smaller, and in an alloy it also counts how the atoms share the space.", "Our own script averages the atoms' charges, and gives any maximum of the density on a bond between two like atoms of a non-metal or metalloid to those atoms.", "Electrons between the atoms, as in an electride, count as an atom's unless the density has a maximum there."], "structure": {"cell": {"a": 4.527, "c": 16.816}, "sites": [["Ba", "2g", 0, 0, 0.3779], ["Ba", "2h", "1/3", "2/3", 0.1217], ["Rh", "1e", "2/3", "1/3", 0], ["Rh", "1f", "2/3", "1/3", 0.5], ["Ag", "1a", 0, 0, 0], ["Zn", "1d", "1/3", "2/3", 0.5]], "relaxed_in": "r²SCAN+rVV10", "starting_structure": "a calculated one from the Open Quantum Materials Database"}, "values": {"mean_charges_e": {"Ba": 0.83, "Rh": -1.2, "Ag": -0.62, "Zn": -0.28}, "charges_of_unlike_sites_e": {"Ba1": 0.8, "Ba2": 0.85, "Rh1": -1.06, "Rh2": -1.35}, "mean_basin_volumes_Å3": {"Ba": 47.5, "Rh": 30.6, "Ag": 25.4, "Zn": 22.0}}, "ground_state": {"method": "r²SCAN+rVV10", "program": "our DFT code", "energy_above_hull_meV_per_atom": 52, "magnetic_order": "none"}, "run_times": {"this_property": ["Our DFT code, r²SCAN+rVV10 single point with Bader charges (8 atoms, 363 k-points): 47 s on 4 vCPUs (AMD EPYC)."]}}